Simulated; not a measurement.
{"formula": "SrYAuTe2S", "space_group": "Cmcm", "property": "Mössbauer parameters", "of": {"nucleus": "197Au"}, "method": {"name": "r²SCAN+rVV10", "program": "dft", "known_error": "Those of linear gold(I) were 11 to 38% too small, and those of square-planar gold(III) up to 1.9 mm/s off, most of all where the measured one is near zero."}, "notes": ["Spin–orbit coupling is left out, which can move the gradients at and beside Au and Te. In our tests it moved some heavy elements' by next to nothing, and Bi's in Bi₂Se₃ by over half.", "The remaining notes are on the crystal's structure and ground state.", "Without spin–orbit coupling, a narrow gap in r²SCAN+rVV10 of a compound of Sb, Te, Hg or Tl can be too wide as well as too narrow."], "values": {"sites": {"Au": {"isomer_shift_mm_per_s": null, "quadrupole_splitting_mm_per_s": -0.3, "Vzz_1e21_V_per_m2": -2.82, "asymmetry": 0.08, "Vzz_axis": "along c"}}}, "structure": {"cell": {"a": 4.285, "b": 14.453, "c": 10.531}, "sites": [["Sr", "4c", 0, 0.273, 0.25], ["Y", "4a", 0, 0, 0], ["Au", "4c", 0, 0.5203, 0.25], ["Te", "8f", 0, 0.3512, 0.5578], ["S", "4c", 0, 0.9234, 0.25]], "relaxed_in": "r²SCAN+rVV10", "starting_structure": "a calculated one from the Open Quantum Materials Database"}, "ground_state": {"method": "r²SCAN+rVV10", "program": "dft", "energy_above_hull_meV_per_atom": 98, "magnetic_order": "none"}, "notes_on_the_results": {"notes": ["The parameters are for atoms at rest. Velocities are for the γ ray of 77.3 keV. The splitting has the sign of eQVzz, for the ground level's tabulated quadrupole moment Q of +547 mb (Stone, IAEA, INDC(NDS)-0833, 2021).", "At Au the isomer shift comes out as −1.05 mm/s.", "By Löwdin's projections in the DFT code, Au's d orbitals hold 9.73 electrons, and dxy + dx²−y² − (dxz + dyz)/2 − dz² is +0.01, with z along the axis of Vzz. These counts move charge from anions to cations, so they compare only between sites with like neighbours, and to about 0.03 electron. A positive imbalance makes Vzz more positive, but uneven p orbitals, which aren't counted, often outweigh it.", "The isomer shift is against a source in Pt, from the density at the nucleus by a straight line that is fitted to the measured shifts of 12 sites. It misses those by nearly a fifth of their range, so the shift isn't given as a value."]}, "run_times": {"this_property": ["r²SCAN+rVV10 single point with electric field gradients (12 atoms, 144 k-points): 21 s on 4 vCPUs (Intel Xeon).", "r²SCAN+rVV10 single point (12 atoms, 144 k-points): 44 s on 4 vCPUs (AMD EPYC).", "Together these used 4.3 vCPU-minutes."]}}